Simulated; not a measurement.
{"formula": "Fe3(PO4)2", "space_group": "P2_1/c", "property": "magnetic ordering temperature, exchange couplings and magnons", "method": {"name": "r²SCAN+U (U = 2.5 eV on Fe) fit to collinear orders' energies, with a classical Monte Carlo", "program": "The DFT code and UppASD 6.0.2", "known_error": "On oxides and fluorides with a U it was mostly too low, and came within a quarter of the measured ordering temperature for 7 of 9 in our first test but only 1 of 11 in a second, where it gave 0.1 to 2 times the measured one, and it was far too high for a ferromagnetic iodide."}, "notes": ["These values belong to the calculated collinear order, which may well not be the real one, and another order would have others.", "The couplings are from the energies of collinear orders, with the relaxed crystal held. 23 runs were made, in cells of up to 52 atoms. The k-meshes have 16 to 36 points.", "The model leaves out anisotropy, which can hold a collinear order against a small gain.", "The Curie–Weiss temperature is much rougher than an ordering temperature, and can have the wrong sign where couplings compete.", "A coupling's neighbours are the number of such pairs that an atom of its first site has, on average.", "With the same couplings, quantum spins S would have mean-field and Curie–Weiss temperatures (S + 1)/S times as large as these classical ones.", "With a U the couplings and magnons may still be too strong. Classical spins order too low, which can hide that in the temperature.", "An element's sites are numbered as they come in the structure.", "The remaining notes are on the crystal's structure and ground state.", "In our tests on oxides, the gap in r²SCAN with a U missed measured ones by 0.5 eV on average, and was about as often too wide as too narrow.", "r²SCAN+U can choose the wrong magnetic order, or give one to a crystal that really has none."], "caution": "Some of these results are doubtful; see the notes after them.", "values": {"curie_temperature_K": null, "mean_field_temperature_K": null, "curie_weiss_temperature_K": -46, "model_keeps_the_order": false, "magnon_bandwidth_meV": null, "mean_spins_with_what_they_induce_μB": {"Fe1": 4.0, "Fe2": 4.0}, "chief_couplings": [{"pair": "Fe1–Fe2", "distance_Å": 3.38, "neighbours": 2, "spins": "half opposed", "J_meV": 1.04}, {"pair": "Fe1–Fe2", "distance_Å": 3.61, "neighbours": 2, "spins": "half opposed", "J_meV": -1.66}, {"pair": "Fe1–Fe2", "distance_Å": 5.54, "neighbours": 2, "spins": "half opposed", "J_meV": -0.67}, {"pair": "Fe1–Fe2", "distance_Å": 5.61, "neighbours": 2, "spins": "half opposed", "J_meV": 0.45}, {"pair": "Fe1–Fe2", "distance_Å": 5.81, "neighbours": 2, "spins": "half opposed", "J_meV": -0.85}, {"pair": "Fe2–Fe2", "distance_Å": 3.78, "neighbours": 2, "spins": "opposed", "J_meV": -3.12}, {"pair": "Fe2–Fe2", "distance_Å": 4.07, "neighbours": 2, "spins": "opposed", "J_meV": -1.85}, {"pair": "Fe2–Fe2", "distance_Å": 4.81, "neighbours": 2, "spins": "parallel", "J_meV": -0.9}, {"pair": "Fe2–Fe2", "distance_Å": 5.4, "neighbours": 1, "spins": "opposed", "J_meV": -1.0}, {"pair": "Fe2–Fe2", "distance_Å": 5.52, "neighbours": 1, "spins": "opposed", "J_meV": -1.66}]}, "structure": {"cell": {"a": 6.053, "b": 4.806, "c": 10.444, "beta": 90.87}, "sites": [["Fe", "2a", 0, 0, 0], ["Fe", "4e", 0.2645, 0.0168, 0.7174], ["P", "4e", 0.2382, 0.5655, 0.8992], ["O", "4e", 0.0287, 0.7105, 0.8374], ["O", "4e", 0.2204, 0.2473, 0.8968], ["O", "4e", 0.2478, 0.6817, 0.0362], ["O", "4e", 0.4282, 0.6723, 0.8166]], "relaxed_in": "r²SCAN+U (U = 2.5 eV on Fe)", "starting_structure": "a measured one from the Crystallography Open Database"}, "ground_state": {"method": "r²SCAN+U", "program": "dft", "energy_above_hull_meV_per_atom": 0, "magnetic_order": "ferrimagnetic", "kind_of_order_is_decided_in_this_method": false}, "notes_on_the_results": {"notes": ["They are fitted to E = −Σ J e·e over pairs of unit vectors, so a positive J favours parallel spins. There are 16 couplings, out to 5.8 Å, which take in those of longer bonds. Of the couplings, 6 are too small to tell from none, and taken as none. The fit misses the energies by 0.30 meV per spin, where those energies span 10 meV per spin. So large a misfit could hide weak couplings that matter, so the results are rough.", "All of one atom's couplings add up to: Fe1 0.00, Fe2 +10.8 meV. In such a sum each counts as positive where it favours this order. In the model, parallel spins lie 9.5 meV per spin above this order, with the structure held.", "Cooled in UppASD, the model ends in a spiral or canted state, 0.66 meV per spin below this order. That gain is 15.4% of the cooled state's energy. In that state the Fe1–Fe2 pairs at 3.61 Å that are parallel in this order have a mean cosine of −0.79, and the Fe2–Fe2 pairs at 3.78 Å that are opposed in this order have a mean cosine of −0.68.", "In a classical Monte Carlo (UppASD) the cooled state orders at 23 K, against 42 K in mean field. Since that state isn't the collinear order that was calculated, neither of its temperatures is given as a value. In a ferrimagnet the Curie–Weiss temperature describes only the susceptibility far above the transition, and says little about the transition itself.", "The remaining notes are on the crystal's structure and ground state.", "The magnetic order is undecided, since the lowest states are too close to rank with confidence."]}, "run_times": {"this_property": ["r²SCAN+U single point, 23 runs (spin-polarised): from 14 s (26 atoms, 36 k-points) to 2.2 min (52 atoms, 18 k-points) on 16 vCPUs, summing to 22 min.", "UppASD, classical Heisenberg Monte Carlo temperature scan with the model's ground state (6 spins and 36 couplings per cell, supercells of some thousands of spins): 30 s on 16 vCPUs (AMD EPYC).", "Together these used 5.9 vCPU-hours."]}}